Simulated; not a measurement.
{"formula": "CuGaRhS4", "space_group": "P4_122", "property": "plasma frequency and Fermi velocity", "method": {"name": "r²SCAN", "program": "The DFT code and BoltzTraP2 26.3.1", "known_error": "In our tests on 28 metals, its plasma frequencies missed the measured ones by 13% in the median and were mostly too high, most of all in the magnets Fe and FeSn, at 1.7 and 2.6 times the measured."}, "notes": ["BoltzTraP2 interpolated the bands from 308 irreducible k-points. The sums over the Fermi surface are at 300 K, without spin–orbit coupling. The plasma frequency is Drude's, unscreened. All electrons are taken to have one mean free path λ, which isn't calculated. Correlations that make electrons heavier are left out."], "structure": {"cell": {"a": 7, "c": 9.919}, "sites": [["Cu", "4c", 0.2574, 0.2574, 0.375], ["Ga", "4a", 0, 0.2454, 0], ["Rh", "4b", 0.5, 0.2466, 0], ["S", "8d", 0.0141, 0.2573, 0.7526], ["S", "8d", 0.2559, 0.4822, 0.988]], "relaxed_in": "r²SCAN", "starting_structure": "a calculated one from the Open Quantum Materials Database"}, "values": {"plasma_frequency_eV": 1.34, "rms_fermi_velocity_1e5_m_per_s": 1.15, "resistivity_times_mean_free_path_1e-16_ohm_m2": 32.7, "lowest_plasma_frequency_eV": 1.27, "highest_plasma_frequency_eV": 1.38, "resistivity_times_mean_free_path_along_best_axis_1e-16_ohm_m2": 31.5, "resistivity_times_mean_free_path_along_worst_axis_1e-16_ohm_m2": 35.4}, "ground_state": {"method": "r²SCAN", "program": "dft", "energy_above_hull_meV_per_atom": 61, "magnetic_order": "none"}, "notes_on_the_results": {"notes": ["The plasma frequency is 1.38 eV in the ab plane and 1.27 along c, with a root mean square of 1.34. On their own k-mesh, these sums have 0.91 states per eV and atom at the Fermi level.", "The resistivity times λ is 31.5 × 10⁻¹⁶ Ω m² in the ab plane and 35.4 along c, with a harmonic mean of 32.7.", "The remaining notes are on the crystal's structure and ground state.", "The ground state's Fermi level lies about 0.2 eV below a gap of about 1.5 eV, with 4 holes between them for every 28 atoms."]}, "run_times": {"this_property": ["r²SCAN single point with band energies, 7 runs (28 atoms, 96 k-points): from 21 s (bands at 24 k-points) to 3.1 min (bands at 308 k-points) on 16 vCPUs, summing to 11 min.", "BoltzTraP2, band interpolation and Boltzmann transport, 4 runs (28 atoms): from 2 s (11 bands, 24 irreducible k-points) to 4 s (12 bands, 308 irreducible k-points) on 4 vCPUs (AMD EPYC), summing to 11 s.", "Together these used 2.8 vCPU-hours."]}}